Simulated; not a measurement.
{"formula": "LaCu(SO4)2", "space_group": "P-3m1", "property": "refractive index and optical absorption", "method": {"name": "r²SCAN by independent particles, moved to HSE06's gap, without excitons, local fields, phonons or spin–orbit coupling", "program": "dft", "known_error": "In our tests on 54 crystals with direct gaps over 1.2 eV, it missed the refractive index measured below the gap by 3% on average, while Abbe numbers were about a quarter too high, and absorption near the edge was often only half the measured."}, "notes": ["The onsets share the error of HSE06's gap. In our tests on 80 compounds of Cu or Ag, HSE06 missed the measured gap by 0.35 eV on average, and was usually too narrow.", "The remaining notes are on the crystal's structure and ground state.", "r²SCAN binds monovalent Cu in oxides too weakly against divalent Cu and the metal, by about 0.1 eV for each Cu atom in our test against measurement. So it makes Cu₂O unstable against CuO and Cu, though the real one is stable.", "r²SCAN puts Cu's and Ag's filled d levels too high, so such a compound's gap is typically 0.8 to 1.5 eV too narrow, and can close."], "caution": "Some of these results are doubtful; see the notes after them.", "values": {"refractive_index_at_long_wavelengths": 1.67, "electronic_permittivity": 2.8, "refractive_index_at_589_nm": 1.69, "refractive_index_at_589_nm_by_polarisation": {"across c": 1.68, "along c": 1.72}, "birefringence_at_long_wavelengths": 0.031, "birefringence_at_589_nm": 0.036, "abbe_number": 51, "onset_of_direct_absorption_at_1_per_μm_eV": 4.02, "onset_above_band_gap_eV": 0.03, "onset_of_direct_absorption_at_10_per_μm_eV": 4.69, "direct_absorption_at_589_nm_per_μm": 0, "efficiency_of_an_ideal_solar_cell_0.5_μm_thick_by_direct_absorption_percent": 0.0}, "structure": {"cell": {"a": 5.161, "c": 7.092}, "sites": [["La", "1a", 0, 0, 0], ["Cu", "1b", 0, 0, 0.5], ["S", "2d", "1/3", "2/3", 0.2153], ["O", "2d", "1/3", "2/3", 0.0038], ["O", "6i", 0.1763, 0.8237, 0.2798]], "relaxed_in": "r²SCAN", "starting_structure": "a calculated one from the Alexandria database"}, "ground_state": {"method": "r²SCAN", "program": "dft", "energy_above_hull_meV_per_atom": 87, "magnetic_order": "none"}, "notes_on_the_results": {"notes": ["Every transition is moved up by 2.65 eV, which makes the least direct gap 4.02 eV, as in HSE06. The band gap in HSE06 is 3.99 eV, and without phonons nothing is absorbed between the two.", "The transition across r²SCAN's least direct gap, at M, is forbidden or nearly so: its Kane energy 2|p|²/m is under 0.01 eV. No transition at that point up to 3.0 eV higher has a mean Kane energy of 1 eV.", "Up to 11 eV, the mean ε₂, smoothed by 0.1 eV, has 5 peaks, of which the lowest in energy and the most prominent are 0.36 at 4.2 eV, 0.62 at 4.7 eV, 1.6 at 8.8 eV and 2.3 at 10.3 eV.", "The shift exceeds the gap that it corrects, so the strength of the absorption near the edge is uncertain. r²SCAN misplaces the f levels of La, so the transitions from or to them are unreliable.", "Spin–orbit coupling, which is left out, narrows the band gap by 0.09 eV, and may move the onsets by as much."]}, "run_times": {"this_property": ["HSE06 single point with band energies (12 atoms, 108 k-points, bands at 2 k-points): 23 s on 16 vCPUs (AMD EPYC).", "r²SCAN single point with independent-particle optics (12 atoms, 144 k-points, 93 bands, k·p interpolation between the k-points): 43 s on 4 vCPUs (AMD EPYC).", "r²SCAN single point with independent-particle optics (12 atoms, 144 k-points, 1 k-point for the optics, 28 empty bands): 13 s on 4 vCPUs (AMD EPYC).", "Together these used 9.9 vCPU-minutes."]}}